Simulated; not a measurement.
{"material": "F-43m BN(110) on I4/mmm PbF₄(001)", "family": "junctions of semiconductors and insulators", "design": {"substrate": "PbF4", "film": "BN F-43m", "fit": 1}, "method": "One abrupt interface between two stoichiometric slabs in vacuum, at 0 K, with the film strained to the substrate. Indices are on the axes of each space group's standard setting. Each crystal was relaxed beforehand in r²SCAN+rVV10 in VASP. The learned potential PET-MAD ranked its faces and endings, and with D3 chose the arrangement, and but for magnetic metals and some other magnets set the film's thinning and inner displacements and each slab's far face, which DFT holds as they are. r²SCAN+rVV10 in our DFT code (PAW, 480 eV, dipole correction) relaxed up to 6 Å on each side of the interface, and the same atoms of each slab alone, for up to three pairs of endings. The values are those of the pair with the highest work of separation less the cost of its two cuts, which is the potential's less what the bare slabs gain in DFT. Band edges are those of the unstrained bulk crystals in HSE06, plus any spin–orbit shift from r²SCAN in VASP, lined up by the atoms' potentials in each slab's middle, and followed to the interface along any field there.", "check_against_measurements": {"summary": "The valence offsets were compared with published measurements on 103 pairs, whatever face was measured, and the conduction offsets on 40, many of them derived from measured gaps. They were 0.91 and 0.93 eV off (root mean square). Half of the valence offsets were within 0.38 eV, but 19 missed by over 1 eV, and the worst by 3.9 eV. Sorted afterwards, those with a face that is said to be made neutral by a partly filled plane, or with a warning of a field, did no better than predicting no change, and those with a gap of over 6 eV were about 1.2 eV off. The work and the dipole are unchecked. About a fifth of the library was added after this comparison: most of its magnets, ordered alloys and semimetals, every crystal of over 24 atoms, and those with Pr, Nd or a noble gas.", "properties": {"valence offset": {"bar": "missed, with a mean error in a change of 0.92 eV, against a bar of 0.35 and 1.76 for predicting no change", "least_change_taken_as_resolved": "0.95 eV"}, "conduction offset": {"bar": "missed, with a mean error in a change of 0.70 eV, against a bar of 0.35 and 1.42 for predicting no change", "least_change_taken_as_resolved": "0.95 eV"}}}, "known_limit": "Our DFT code often warns that a k-mesh, which is shifted off Γ, lacks the crystal's symmetry. For 107 bulk crystals with that warning, the HSE06 gaps were within 0.1 eV of VASP's. Its effect on the slabs is untested.", "warnings": ["Nothing tests how far the two crystals would react in time, or whether this interface could be grown. Other faces, endings or oxygen contents can give very different values."], "caution": "Some of these results are doubtful; see the notes after them.", "substrate": {"formula": "PbF4", "space_group": "I4/mmm", "lattice_lengths_A": [4.281, 4.281, 7.691], "face": "(001)", "cells_in_the_ending": 1, "outer_planes_before_relaxing": "F, PbF₂ at 2.0 Å", "on_the_relaxed_bare_face": "each element's outermost atom lies at a depth of 0.0 Å for F and 2.0 Å for Pb", "hse06_gap_eV": 3.76, "r2scan_rvv10_gap_without_spin_orbit_coupling_eV": 2.58, "spin_orbit_coupling_included": true, "bare_ionisation_energy_eV": 12.17, "bare_electron_affinity_eV": 8.41}, "film": {"formula": "BN", "space_group": "F-43m", "lattice_lengths_A": [3.611, 3.611, 3.611], "face": "(110)", "cells_in_the_ending": 1, "outer_planes_before_relaxing": "BN, BN at 1.3 Å, BN at 2.6 Å", "on_the_relaxed_bare_face": "each element's outermost atom lies at a depth of 0.0 Å for N and 0.2 Å for B", "note": "The lattice lengths are the unstrained crystal's, and the bare levels the strained film's.", "hse06_gap_eV": 5.79, "r2scan_rvv10_gap_without_spin_orbit_coupling_eV": 4.96, "spin_orbit_coupling_included": false, "bare_ionisation_energy_eV": 7.96, "bare_electron_affinity_eV": 2.17}, "fit": "6 cells of BN(110) on 3 of PbF₄(001), with [1-1-2] along [100], in 55.0 Å² and 207 atoms; the film is strained by +2.7% and −3.2% in the plane and +0.4% along its normal", "values": {"valence_offset_eV": 2.31, "conduction_offset_eV": 4.35, "work_of_separation_J_per_m2": 1.18, "shortest_distance_across_A": 1.39, "interface_dipole_eV": -1.89, "alignment": "staggered (type II), with the lower conduction edge in PbF₄ and the higher valence edge in BN"}, "standard_errors": {}, "definitions": {"valence_offset_eV": "The film's valence edge less the substrate's.", "conduction_offset_eV": "The film's conduction edge less the substrate's.", "work_of_separation_J_per_m2": "The energy to part the interface into two relaxed slabs, with the film still strained.", "shortest_distance_across_A": "The shortest distance between an atom of the substrate and one of the film.", "interface_dipole_eV": "How far joining raises the film's levels against the substrate's, from where a common vacuum level puts them."}, "search": ["the learned potential PET-MAD, with D3's dispersion, relaxed 32 placings, and has a work of separation of 1.53 J/m² for this one", "PbF₄ ends, before relaxing and in one cell of its face, in F, PbF₂ at 2.0 Å", "BN ends, before relaxing and in one cell of its face, in BN, BN at 1.3 Å, BN at 2.6 Å"], "other_endings": [], "bonding": "shortest distance across 1.39 Å (B–F, the film's atom first); contacts within 1.17 times their covalent radii and 0.7 Å of both atoms' shortest: B–F 5.5 per nm² at 1.39–1.42 Å", "structure": {"cell_A": [[4.281, 0.0, 0.0], [0.0, 12.842, 0.0], [0.0, 0.0, 48.0]], "symbols": "F Pb F F F F Pb F F F F Pb F F F F Pb F F F F Pb F F F F Pb F F F F Pb F F F F Pb F F F F Pb F F F F Pb F F F F Pb F F F F Pb F F F F Pb F F F F Pb F F F F Pb F F F B N B N B N B N B N B N B N B N B N B N B N B N B N B N B N B N B N B N B N B N B N B N B N B N B N B N B N B N B N B N B N B N B N B N B N B N B N B N B N B N B N B N B N B N B N B N B N B N B N B N B N B N B N B N B N B N B N B N B N B N B N B N B N B N B N B N", "substrate_atoms": 75, "positions_from_the_learned_potential_A": [[4.27, 0.0, 7.23], [4.28, 0.0, 9.18], [4.27, 2.14, 9.14], [2.14, 12.84, 9.14], [2.14, 2.14, 11.2], [0.0, 4.29, 11.15], [2.14, 2.14, 13.18], [2.14, 0.0, 13.18], [0.0, 2.14, 13.18], [0.0, 0.0, 15.04], [2.14, 2.14, 15.16], [0.0, 0.0, 17.02], [0.0, 2.14, 17.02], [2.14, 0.0, 17.02], [2.14, 2.14, 18.89], [4.28, 4.28, 19.0], [2.14, 2.14, 20.87], [2.14, 0.0, 20.87], [0.0, 2.14, 20.87], [0.19, 0.3, 22.96], [2.18, 2.3, 22.88], [0.56, 0.4, 24.98], [0.61, 2.67, 25.16], [2.73, 0.52, 25.64], [1.35, 4.78, 26.73], [4.27, 4.28, 7.23], [4.28, 4.28, 9.18], [4.27, 6.42, 9.14], [2.14, 4.28, 9.14], [2.14, 6.42, 11.2], [0.0, 8.57, 11.15], [2.14, 6.42, 13.18], [2.14, 4.28, 13.18], [0.0, 6.42, 13.18], [0.0, 4.28, 15.04], [2.14, 6.42, 15.16], [0.0, 4.28, 17.02], [0.0, 6.42, 17.02], [2.14, 4.28, 17.02], [2.14, 6.42, 18.89], [4.28, 8.56, 19.0], [2.14, 6.42, 20.87], [2.14, 4.28, 20.87], [0.0, 6.42, 20.87], [0.1, 4.35, 22.53], [2.08, 6.32, 22.91], [0.87, 4.65, 24.37], [0.37, 6.76, 24.93], [2.95, 4.6, 24.84], [4.25, 8.98, 26.76], [4.27, 8.56, 7.23], [4.28, 8.56, 9.18], [4.27, 10.7, 9.14], [2.14, 8.56, 9.14], [2.14, 10.7, 11.2], [0.0, 0.0, 11.15], [2.14, 10.7, 13.18], [2.14, 8.56, 13.18], [0.0, 10.7, 13.18], [0.0, 8.56, 15.04], [2.14, 10.7, 15.16], [0.0, 8.56, 17.02], [0.0, 10.7, 17.02], [2.14, 8.56, 17.02], [2.14, 10.7, 18.89], [4.28, 12.84, 19.0], [2.14, 10.7, 20.87], [2.14, 8.56, 20.87], [0.0, 10.7, 20.87], [4.27, 8.47, 22.56], [2.08, 10.58, 22.87], [0.22, 8.87, 24.5], [4.25, 10.9, 24.71], [2.33, 8.71, 24.92], [1.44, 11.22, 26.76], [2.06, 0.95, 40.55], [2.25, 2.39, 40.77], [1.5, 2.98, 39.53], [0.09, 2.43, 39.51], [3.64, 2.98, 38.19], [2.21, 2.44, 38.21], [1.51, 2.98, 36.93], [0.08, 2.44, 36.93], [2.22, 0.84, 35.65], [2.22, 2.44, 35.65], [1.51, 2.98, 34.37], [0.08, 2.44, 34.37], [3.65, 2.98, 33.09], [2.22, 2.44, 33.09], [1.51, 2.98, 31.8], [0.08, 2.44, 31.8], [3.64, 2.99, 30.54], [2.21, 2.45, 30.54], [1.48, 3.02, 29.19], [0.07, 2.45, 29.23], [3.47, 3.14, 28.18], [2.24, 2.42, 27.99], [3.49, 3.09, 40.55], [3.67, 4.53, 40.77], [2.93, 5.12, 39.53], [1.51, 4.57, 39.51], [0.79, 5.12, 38.19], [3.64, 4.58, 38.21], [2.93, 5.12, 36.93], [1.5, 4.58, 36.93], [3.65, 2.98, 35.65], [3.64, 4.58, 35.65], [2.93, 5.12, 34.37], [1.5, 4.58, 34.37], [0.79, 5.12, 33.09], [3.64, 4.58, 33.09], [2.93, 5.12, 31.8], [1.5, 4.58, 31.8], [0.79, 5.12, 30.51], [3.64, 4.59, 30.55], [2.91, 5.14, 29.19], [1.5, 4.58, 29.25], [0.7, 5.21, 27.89], [3.65, 4.56, 28.04], [2.06, 7.37, 40.55], [2.25, 8.82, 40.77], [1.5, 9.4, 39.53], [0.09, 8.85, 39.51], [3.64, 9.4, 38.19], [2.21, 8.86, 38.21], [1.51, 9.4, 36.93], [0.08, 8.86, 36.93], [2.22, 7.26, 35.65], [2.22, 8.86, 35.65], [1.51, 9.4, 34.37], [0.08, 8.86, 34.37], [3.65, 9.4, 33.09], [2.22, 8.86, 33.09], [1.51, 9.4, 31.8], [0.08, 8.86, 31.8], [3.64, 9.41, 30.51], [2.21, 8.87, 30.56], [1.49, 9.43, 29.2], [0.07, 8.87, 29.26], [3.55, 9.48, 27.91], [2.23, 8.83, 28.06], [0.64, 5.23, 40.55], [0.82, 6.68, 40.77], [0.08, 7.26, 39.53], [2.94, 6.71, 39.51], [2.22, 7.26, 38.19], [0.79, 6.72, 38.21], [0.08, 7.26, 36.93], [2.93, 6.72, 36.93], [0.79, 5.12, 35.65], [0.79, 6.72, 35.65], [0.08, 7.26, 34.37], [2.93, 6.72, 34.37], [2.22, 7.26, 33.09], [0.79, 6.72, 33.09], [0.08, 7.26, 31.8], [2.93, 6.72, 31.8], [2.21, 7.27, 30.54], [0.78, 6.73, 30.55], [0.05, 7.28, 29.19], [2.92, 6.73, 29.24], [2.02, 7.41, 28.19], [0.79, 6.72, 28.02], [3.49, 9.51, 40.55], [3.67, 10.96, 40.77], [2.93, 11.54, 39.53], [1.51, 10.99, 39.51], [0.79, 11.54, 38.19], [3.64, 11.01, 38.21], [2.93, 11.54, 36.93], [1.5, 11.0, 36.93], [3.65, 9.4, 35.65], [3.64, 11.0, 35.65], [2.93, 11.54, 34.37], [1.5, 11.0, 34.37], [0.79, 11.54, 33.09], [3.64, 11.0, 33.09], [2.93, 11.54, 31.8], [1.5, 11.0, 31.8], [0.79, 11.54, 30.51], [3.64, 11.01, 30.55], [2.92, 11.53, 29.18], [1.5, 11.0, 29.26], [0.74, 11.62, 27.88], [3.68, 10.98, 28.05], [0.64, 11.65, 40.55], [0.82, 0.25, 40.77], [0.08, 0.84, 39.53], [2.94, 0.29, 39.51], [2.22, 0.84, 38.19], [0.79, 0.3, 38.21], [0.08, 0.84, 36.93], [2.93, 0.3, 36.93], [0.79, 11.54, 35.65], [0.79, 0.3, 35.65], [0.08, 0.84, 34.37], [2.93, 0.3, 34.37], [2.22, 0.84, 33.09], [0.79, 0.3, 33.09], [0.08, 0.84, 31.8], [2.93, 0.3, 31.8], [2.22, 0.85, 30.53], [0.78, 0.31, 30.53], [0.06, 0.85, 29.18], [2.93, 0.31, 29.22], [2.06, 0.99, 28.16], [0.8, 0.31, 27.99]], "relaxed_positions_A": [[4.27, 0.0, 7.23], [4.28, 0.0, 9.18], [4.27, 2.14, 9.14], [2.14, 12.84, 9.14], [2.14, 2.14, 11.2], [0.0, 4.29, 11.15], [2.14, 2.14, 13.18], [2.14, 0.0, 13.18], [0.0, 2.14, 13.18], [0.0, 0.0, 15.04], [2.14, 2.14, 15.16], [0.0, 0.0, 17.02], [0.0, 2.14, 17.02], [2.14, 0.0, 17.02], [2.14, 2.14, 18.89], [4.28, 4.28, 19.0], [2.14, 2.14, 20.87], [2.14, 0.0, 20.87], [0.0, 2.14, 20.87], [0.31, 0.32, 23.14], [2.21, 2.31, 22.85], [0.48, 0.34, 25.17], [0.49, 2.56, 25.23], [2.64, 0.54, 25.65], [1.39, 4.77, 26.76], [4.27, 4.28, 7.23], [4.28, 4.28, 9.18], [4.27, 6.42, 9.14], [2.14, 4.28, 9.14], [2.14, 6.42, 11.2], [0.0, 8.57, 11.15], [2.14, 6.42, 13.18], [2.14, 4.28, 13.18], [0.0, 6.42, 13.18], [0.0, 4.28, 15.04], [2.14, 6.42, 15.16], [0.0, 4.28, 17.02], [0.0, 6.42, 17.02], [2.14, 4.28, 17.02], [2.14, 6.42, 18.89], [4.28, 8.56, 19.0], [2.14, 6.42, 20.87], [2.14, 4.28, 20.87], [0.0, 6.42, 20.87], [0.1, 4.32, 22.48], [2.07, 6.36, 22.87], [0.73, 4.6, 24.39], [0.22, 6.76, 24.87], [2.86, 4.53, 24.76], [4.26, 8.96, 26.77], [4.27, 8.56, 7.23], [4.28, 8.56, 9.18], [4.27, 10.7, 9.14], [2.14, 8.56, 9.14], [2.14, 10.7, 11.2], [0.0, 0.0, 11.15], [2.14, 10.7, 13.18], [2.14, 8.56, 13.18], [0.0, 10.7, 13.18], [0.0, 8.56, 15.04], [2.14, 10.7, 15.16], [0.0, 8.56, 17.02], [0.0, 10.7, 17.02], [2.14, 8.56, 17.02], [2.14, 10.7, 18.89], [4.28, 12.84, 19.0], [2.14, 10.7, 20.87], [2.14, 8.56, 20.87], [0.0, 10.7, 20.87], [4.24, 8.53, 22.48], [2.09, 10.61, 22.86], [0.08, 8.88, 24.47], [4.17, 10.95, 24.75], [2.21, 8.75, 24.86], [1.47, 11.16, 26.77], [2.05, 0.94, 40.55], [2.23, 2.38, 40.78], [1.49, 2.97, 39.54], [0.07, 2.42, 39.52], [3.63, 2.97, 38.19], [2.2, 2.43, 38.21], [1.49, 2.97, 36.94], [0.06, 2.43, 36.94], [2.21, 0.83, 35.65], [2.2, 2.43, 35.65], [1.49, 2.97, 34.37], [0.06, 2.43, 34.37], [3.63, 2.97, 33.09], [2.2, 2.43, 33.09], [1.49, 2.97, 31.81], [0.06, 2.43, 31.81], [3.63, 2.97, 30.54], [2.2, 2.43, 30.53], [1.48, 3.0, 29.2], [0.07, 2.42, 29.23], [3.48, 3.08, 28.18], [2.24, 2.4, 27.97], [3.48, 3.08, 40.55], [3.66, 4.52, 40.78], [2.92, 5.11, 39.54], [1.5, 4.56, 39.52], [0.78, 5.11, 38.19], [3.63, 4.57, 38.21], [2.92, 5.11, 36.94], [1.49, 4.57, 36.94], [3.63, 2.97, 35.65], [3.63, 4.57, 35.65], [2.92, 5.11, 34.37], [1.49, 4.57, 34.37], [0.78, 5.11, 33.09], [3.63, 4.57, 33.09], [2.92, 5.11, 31.81], [1.49, 4.57, 31.81], [0.78, 5.11, 30.52], [3.63, 4.57, 30.55], [2.91, 5.11, 29.2], [1.48, 4.57, 29.25], [0.72, 5.19, 27.91], [3.66, 4.52, 28.04], [2.05, 7.36, 40.55], [2.23, 8.8, 40.78], [1.49, 9.39, 39.54], [0.07, 8.84, 39.52], [3.63, 9.39, 38.19], [2.2, 8.85, 38.21], [1.49, 9.39, 36.94], [0.06, 8.85, 36.94], [2.21, 7.25, 35.65], [2.2, 8.85, 35.65], [1.49, 9.39, 34.37], [0.06, 8.85, 34.37], [3.63, 9.39, 33.09], [2.2, 8.85, 33.09], [1.49, 9.39, 31.81], [0.06, 8.85, 31.81], [3.63, 9.39, 30.52], [2.2, 8.86, 30.55], [1.49, 9.41, 29.21], [0.06, 8.85, 29.26], [3.57, 9.45, 27.91], [2.24, 8.79, 28.05], [0.62, 5.22, 40.55], [0.81, 6.66, 40.78], [0.06, 7.25, 39.54], [2.93, 6.7, 39.52], [2.2, 7.25, 38.19], [0.77, 6.71, 38.21], [0.07, 7.25, 36.94], [2.91, 6.71, 36.94], [0.78, 5.11, 35.65], [0.77, 6.71, 35.65], [0.07, 7.25, 34.37], [2.91, 6.71, 34.37], [2.21, 7.25, 33.09], [0.77, 6.71, 33.09], [0.07, 7.25, 31.81], [2.91, 6.71, 31.81], [2.2, 7.25, 30.55], [0.77, 6.72, 30.54], [0.06, 7.26, 29.21], [2.92, 6.7, 29.23], [2.04, 7.36, 28.19], [0.79, 6.7, 28.01], [3.48, 9.5, 40.55], [3.66, 10.94, 40.78], [2.92, 11.53, 39.54], [1.5, 10.98, 39.52], [0.78, 11.53, 38.19], [3.63, 10.99, 38.21], [2.92, 11.53, 36.94], [1.49, 10.99, 36.94], [3.63, 9.39, 35.65], [3.63, 10.99, 35.65], [2.92, 11.53, 34.37], [1.49, 10.99, 34.37], [0.78, 11.53, 33.09], [3.63, 10.99, 33.09], [2.92, 11.53, 31.81], [1.49, 10.99, 31.81], [0.79, 11.53, 30.51], [3.63, 10.99, 30.54], [2.94, 11.52, 29.2], [1.5, 10.99, 29.24], [0.77, 11.57, 27.9], [3.7, 10.95, 28.05], [0.62, 11.64, 40.55], [0.81, 0.24, 40.78], [0.06, 0.83, 39.54], [2.93, 0.28, 39.52], [2.2, 0.83, 38.19], [0.77, 0.29, 38.21], [0.07, 0.83, 36.94], [2.91, 0.29, 36.94], [0.78, 11.53, 35.65], [0.77, 0.29, 35.65], [0.07, 0.83, 34.37], [2.91, 0.29, 34.37], [2.21, 0.83, 33.09], [0.77, 0.29, 33.09], [0.07, 0.83, 31.81], [2.91, 0.29, 31.81], [2.2, 0.83, 30.54], [0.78, 0.29, 30.52], [0.07, 0.83, 29.19], [2.93, 0.28, 29.21], [2.08, 0.97, 28.16], [0.82, 0.28, 27.95]], "largest_force_eV_per_A": 0.144}, "notes_on_the_results": {"warnings": ["The joined cell has next to no gap in r²SCAN, so the offsets depend on how the states there are filled.", "The joined cell has rearranged, moving an atom of F in PbF₄ by 2.2 Å, and another search could end elsewhere.", "The crystals have begun to react or mix, and the values include that. These atoms have lost at least half of their shortest bonds to their own crystal, and are bonded to the other: 1 F of PbF₄ (from Pb to B).", "The calculated cell of PbF₄ differs in shape from its measured one by over 5%, so the fit and the strains may not be the real crystal's."]}, "run_times": ["structure search with the learned potential PET-MAD and D3 (207 atoms): 777 s on 16 vCPUs (AMD EPYC).", "r²SCAN+rVV10 potentials and edges of a bulk crystal in our DFT code, 2 runs (2 to 5 atoms): 5 s each on 16 vCPUs (AMD EPYC).", "HSE06 band edges of a bulk crystal in our DFT code, 2 runs (2 to 5 atoms): 6 s each on 16 vCPUs (AMD EPYC).", "r²SCAN+rVV10 relaxation of a slab in our DFT code, 3 runs (75 to 207 atoms): 143 to 1,223 s each on 16 vCPUs (Intel Xeon).", "r²SCAN+rVV10 single point of a slab in our DFT code, 3 runs (75 to 207 atoms): 36 to 270 s each on 16 vCPUs (Intel Xeon)."]}